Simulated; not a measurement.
{"title": "On fluorinated monoclinic ZrO₂(-111), with 18.0 F per nm², one Zr atom takes 1 THF", "sort": "ligand addition", "process": "A model of a step in thermal atomic layer etching. Materials and reagents are varied systematically, so this pair needn't be a known or workable etch.", "surface": "fluorinated monoclinic ZrO₂(-111), with 18.0 F per nm². The reacting atom is one of the top Zr atoms, chosen for its bonds to F. As prepared it has 5 F and 3 O as neighbours, of which 1 F is terminal. But the starting surface here is a rebuilt form that a search found, 0.85 eV below the prepared one in r²SCAN+rVV10, in which the Zr atom has already come out onto the surface, 6.4 Å from its site, and has 6 F as neighbours. An O and an F have also traded sites 8 Å from that atom, which gives 0.2 eV of that gain.", "notation": "Each energy is that of its equation's right side less the left, so it's negative where energy is released. What isn't in square brackets is a gas. THF is tetrahydrofuran.", "series": [{"series": "On fluorides and fluorinated surfaces, a metal atom takes 1 THF", "what_changes": "the surface", "here": "fluorinated monoclinic ZrO₂(-111), with 18.0 F per nm²"}, {"series": "On fluorinated monoclinic ZrO₂(-111), with 18.0 F per nm², one Zr atom takes 1 of a neutral base", "what_changes": "the ligand", "here": "THF"}, {"series": "On fluorinated monoclinic ZrO₂(-111), with 18.0 F per nm², one Zr atom takes one THF after another", "what_changes": "their number", "here": 1}], "method": {"slab": "The slab was cut from the bulk crystal, with 3 trilayers, of which the lowest is held. Some of the top layer's O were each exchanged for two F, at places that were sought with the learned potential PET-MAD and ranked in r²SCAN+rVV10. That layer is an oxyfluoride, with about a quarter of the F below the surface. Its back has the same ending, which is held too. For this record DFT relaxed all but the 48 held atoms of the slab's 132 (Zr₃₆O₄₈F₄₈), in a periodic cell of 11.97 by 12.18 Å at 114° (1.33 nm²) that is 30 Å high.", "dft": "Plane-wave PAW DFT in our DFT code, with a cutoff of 570 eV (around which the plane waves fade out), the Γ point alone, Gaussian smearing of 0.02 eV and a dipole correction. Each gas is one molecule in a box, at the same cutoff. Structures were converged on r²SCAN+rVV10's own forces, to 0.03 eV/Å unless a doubt says otherwise, by our optimiser, in which a learned potential only chooses the next point. Each energy is then a single point with a search for lower electronic states, magnetic ones included. The values in HSE06-D3(BJ), rev-vdW-DF2, RPBE and ωB97M-V are such single points on r²SCAN+rVV10's structures, and not those methods' own minima or saddles. RPBE has no dispersion term, so can put a state that dispersion binds, as it does a large adsorbed molecule, far too high.", "search": "Each changed surface was searched with the potential PET-MAD-S 1.6, learned from r²SCAN without spin, with D3(BJ) added, in 528 to 768 relaxations from random starts, short hot dynamics, ligands placed anew and hops of anions. Only forms in which every ligand is whole and bonded to the reacting atom, and no other metal atom has moved by over 1.6 Å, were counted. Those counts include a deeper search, from new starts and with more moves of anions, for the starting surface, the surface with 1 THF on its Zr atom and the surface without its Zr atom and 4 F. The prepared surface stays the start unless DFT puts another form over 0.1 eV lower. A further search began from a form of the state before that DFT had relaxed. The vacancy was also searched without the limit on moves, which found nothing over 0.1 eV below the given form. More starts were then made from these states' forms and their relatives' (with other ligands, or more or fewer, on this slab or a like one), and most were first relaxed and ranked with a second learned potential. Such a start led DFT to the given form of [the starting surface], [the surface with 1 THF on its Zr atom] and [the surface without its Zr atom and 4 F]. This record's counts and times leave out that ranking, and the starts that weren't kept. Molecules' shapes and spins were searched with the learned potential OrbMol-v2. DFT relaxed the lowest one or few of each, and its own lowest is given. A lower form may exist."}, "known_errors": ["This sort of step hasn't been checked against measurements on surfaces.", "A search with twice the effort and another seed led DFT to a form of one of the changed surfaces over 0.1 eV lower in 11 of 46 repeated cases (by up to 1.33 eV). Those repeats were made without any deeper search. On halides, slabs with 1.5 to 2.1 times the atoms changed 12 cases' energies by 0.076 eV on average (2.1% of their mean size), and by at most 0.22. VASP, on the same structures and where it found the same total moments, changed 26 cases' energies by 0.035 eV on average (1.3% of their mean size), and by at most 0.18. A finer k-mesh changed 24 cases' energies by 0.007 eV on average (0.2% of their mean size), and by at most 0.08.", "With two or more ligands on the atom, one search alone can miss a far lower form. ", "Molecules and crystals passed our check of the changes between like cases, against measured or tabulated enthalpies, which include the vibrations that these energies lack. r²SCAN+rVV10's mean errors, with their shares of the enthalpies' mean size, were 0.17 eV (5%) for 19 sublimations of halides, 0.10 eV (9%) for 13 gaseous dimers and adducts, 0.31 eV (33%) for 9 gas reactions that each exchange two to four F for Cl (half of it from InF₃ alone) and 0.33 eV (35%) for 4 reactions that form gaseous acetylacetonates. In the first two groups its values mostly lie above the enthalpies. On r²SCAN+rVV10's structures the four shares were 4, 8, 50 and 52% in HSE06-D3(BJ); 11, 10, 39 and 46% in rev-vdW-DF2; 43, 42, 41 and 53% in RPBE; 4, 5, 35 and 24% in ωB97M-V.", "Energies are electronic ones, extrapolated to no smearing, with no zero-point, thermal or entropy terms and no spin–orbit coupling. They hold for this slab and coverage, and the slab's size wasn't varied for this case.", "These are differences between minima. No barrier was calculated, nor any decomposition of the ligands, and each gas is the one written molecule, though some would condense or form larger ones."], "values": [{"quantity": "energy to take up the last ligand", "definition": "[the starting surface] + THF → [the surface with 1 THF on its Zr atom]", "eV": {"r²SCAN+rVV10": -1.85, "HSE06-D3(BJ)": -1.79, "rev-vdW-DF2": -1.52, "RPBE": -0.04, "ωB97M-V": -1.95}, "agreement": "The 4 methods with dispersion agree on the sign, and span 0.43 eV, or 23% of r²SCAN+rVV10's value. RPBE, without dispersion, has the same sign as r²SCAN+rVV10."}, {"quantity": "energy for the atom to leave with its ligands", "definition": "[the surface with 1 THF on its Zr atom] → [the surface without its Zr atom and 4 F] + ZrF₄(THF)", "eV": {"r²SCAN+rVV10": 3.46, "HSE06-D3(BJ)": 3.32, "rev-vdW-DF2": 2.73, "RPBE": 0.44, "ωB97M-V": 3.62}, "agreement": "The 4 methods with dispersion agree on the sign, and span 0.89 eV, or 26% of r²SCAN+rVV10's value. RPBE, without dispersion, has the same sign as r²SCAN+rVV10."}, {"quantity": "energy for the atom to leave as its plain halide", "definition": "[the starting surface] → [the surface without its Zr atom and 4 F] + ZrF₄", "eV": {"r²SCAN+rVV10": 2.66, "HSE06-D3(BJ)": 2.46, "rev-vdW-DF2": 2.09, "RPBE": 0.89, "ωB97M-V": 2.71}, "agreement": "The 4 methods with dispersion agree on the sign, and span 0.62 eV, or 23% of r²SCAN+rVV10's value. RPBE, without dispersion, has the same sign as r²SCAN+rVV10."}, {"quantity": "energy of the whole removal from this site", "definition": "[the starting surface] + THF → [the surface without its Zr atom and 4 F] + ZrF₄(THF)", "eV": {"r²SCAN+rVV10": 1.61, "HSE06-D3(BJ)": 1.53, "rev-vdW-DF2": 1.2, "RPBE": 0.41, "ωB97M-V": 1.67}, "agreement": "The 4 methods with dispersion agree on the sign, and span 0.47 eV, or 29% of r²SCAN+rVV10's value. RPBE, without dispersion, has the same sign as r²SCAN+rVV10."}], "notes": ["With 1 THF, 1 of the surface's own O has changed site. That state's energy includes this, on which the methods can differ much."], "states": {"about": "All of these are r²SCAN+rVV10's, unless a key names another method. An atom's number is its place in the cell, and a bonded neighbour is any atom within about 1.3 times the sum of the covalent radii. A slab's gap and edges are those of the whole thin slab at its k-points, surface states and underside included, so they aren't the material's own. Where a molecule has no bound empty level, its LUMO is a state of its box. The dipole is the whole cell's, and is positive where its positive end is on top. Numbers differ from state to state. Positions are those of the reacting atom, its ligands and their bonded neighbours, or of the atoms around a vacancy, with the vacuum along +z.", "each": [{"state": "the starting surface", "formula": "Zr₃₆O₄₈F₄₈", "other_starts_relaxed_by_dft_lie_higher_by_eV": [0.19, 0.33, 0.33, 0.37, 0.37, 0.43, 0.43, 0.85], "bonded_neighbours_Å": {"Zr112": "F128 1.89, F131 1.89, F95 1.90, F124 2.22, F130 2.22, F127 2.24"}, "bonds_that_tie_it_to_the_surface_Å": {"Zr112": [2.22, 2.22, 2.24]}, "bader_charges_e": {"Zr112": 2.82}, "gap_eV": {"r²SCAN+rVV10": 4.6, "HSE06-D3(BJ)": 5.74}, "band_edges_from_the_vacuum_eV": {"r²SCAN+rVV10": {"highest_filled": -9.79, "lowest_empty": -5.18}, "HSE06-D3(BJ)": {"highest_filled": -10.65, "lowest_empty": -4.91}}, "dipole_e_Å": -0.2, "positions_Å": "F95 0.27 -3.77 18.82; Zr112 -0.48 -2.16 18.16; F124 -1.20 -0.70 16.65; F127 0.88 -2.41 16.40; F128 -1.99 -1.82 19.26; F130 -1.85 -3.40 16.92; F131 0.73 -0.84 18.77"}, {"state": "the surface with 1 THF on its Zr atom", "formula": "Zr₃₆C₄H₈O₄₉F₄₈", "other_starts_relaxed_by_dft_lie_higher_by_eV": [0.44, 0.51, 0.52, 1.13, 1.2, 1.53, 1.53, 1.61, 1.63], "bonded_neighbours_Å": {"Zr112": "F131 1.90, F95 1.90, F130 2.07, F127 2.15, F124 2.15, O133 2.15"}, "bonds_that_tie_it_to_the_surface_Å": {"Zr112": [2.07, 2.15, 2.15]}, "ligands'_bonds_to_metal_atoms_Å": ["THF: O133–Zr112 2.15"], "rise_from_its_starting_place_Å": -0.12, "bader_charges_e": {"Zr112": 2.84, "O133": -1.12, "sum over the ligands": 0.16}, "gap_eV": {"r²SCAN+rVV10": 4.44, "HSE06-D3(BJ)": 5.6}, "band_edges_from_the_vacuum_eV": {"r²SCAN+rVV10": {"highest_filled": -8.02, "lowest_empty": -3.58}, "HSE06-D3(BJ)": {"highest_filled": -8.89, "lowest_empty": -3.29}}, "dipole_e_Å": 1.01, "positions_Å": "F95 0.41 -3.40 19.06; Zr112 -0.46 -2.06 18.04; F124 -1.08 -0.59 16.60; F127 0.92 -2.42 16.44; F130 -1.77 -3.28 17.00; F131 -1.77 -1.38 19.23; O133 0.95 -0.60 18.71; C134 0.73 0.87 18.78; C135 2.12 1.45 18.84; C136 2.89 0.39 19.63; C137 2.36 -0.91 19.08; H138 0.17 1.15 17.89; H139 0.14 1.04 19.68; H140 2.54 1.55 17.84; H141 2.12 2.43 19.32; H142 2.68 0.47 20.70; H143 3.97 0.47 19.47; H144 2.32 -1.74 19.78; H145 2.86 -1.20 18.16"}, {"state": "THF", "formula": "C₄H₈O", "bader_charges_e": {"O1": -1.09}}, {"state": "the surface without its Zr atom and 4 F", "formula": "Zr₃₅O₄₈F₄₄", "other_starts_relaxed_by_dft_lie_higher_by_eV": [0.06, 0.09, 0.1, 0.12, 0.15, 1.17, 1.21, 1.3, 1.33, 1.37], "bonded_neighbours_Å": {"F123": "Zr105 1.89", "F126": "Zr111 1.89", "F121": "Zr102 1.89", "Zr105": "F123 1.89, F99 2.23, O92 2.12, O109 2.15, O89 2.19, O86 2.23, O79 2.25", "F124": "Zr106 1.90", "Zr112": "F127 1.88, F117 2.12, F100 2.24, F114 2.41, O85 2.06, O109 2.15, O89 2.16", "Zr106": "F124 1.90, F119 2.19, O88 2.11, O108 2.13, O85 2.16, O91 2.25, O80 2.30"}, "gap_eV": {"r²SCAN+rVV10": 4.55, "HSE06-D3(BJ)": 5.69}, "dipole_e_Å": 0.01, "positions_Å": "Zr105 8.45 9.46 14.56; Zr106 14.61 13.20 14.60; Zr112 11.37 10.92 15.24; F121 5.50 10.90 16.69; F123 8.24 9.57 16.44; F124 14.81 12.93 16.47; F126 4.81 7.33 17.01"}, {"state": "ZrF₄(THF)", "formula": "ZrC₄H₈OF₄", "bonded_neighbours_Å": {"Zr1": "F2 1.91, F4 1.92, F3 1.92, F5 1.92, O6 2.31"}, "bader_charges_e": {"Zr1": 2.77, "F2": -0.71, "F3": -0.71, "F4": -0.71, "F5": -0.71, "O6": -1.12}, "homo_lumo_gap_eV": {"r²SCAN+rVV10": 6.31, "HSE06-D3(BJ)": 7.6}, "positions_Å": "Zr1 11.74 7.80 8.38; F2 13.57 7.27 8.29; F3 10.96 6.22 9.15; F4 11.88 9.28 9.59; F5 11.40 8.06 6.51; O6 9.54 8.51 8.43; C7 8.55 8.10 7.45; C8 7.24 8.62 8.00; C9 7.43 8.40 9.50; C10 8.88 8.79 9.71; H11 8.56 7.01 7.38; H12 8.85 8.52 6.49; H13 7.12 9.68 7.77; H14 6.38 8.08 7.60; H15 6.76 9.01 10.11; H16 7.28 7.35 9.76; H17 9.02 9.85 9.91; H18 9.39 8.21 10.48"}, {"state": "ZrF₄", "formula": "ZrF₄", "bonded_neighbours_Å": {"Zr1": "F5 1.90, F3 1.90, F2 1.90, F4 1.90"}, "bader_charges_e": {"Zr1": 2.75, "F5": -0.69}}]}, "run_times": ["r²SCAN+rVV10 relaxation in our DFT code, with the learned potential PET-MAD choosing the steps, 40 runs (127 to 145 atoms): 41 to 651 s each on 16 vCPUs (AMD EPYC, AMD EPYC 9755, Intel Xeon).", "r²SCAN+rVV10 single point in our DFT code, with a search for lower electronic states, 40 runs (127 to 145 atoms): 79 to 359 s each on 16 vCPUs (AMD EPYC, AMD EPYC 9755, Intel Xeon).", "search for low forms with the learned potential PET-MAD and D3(BJ), 9 runs (127 to 145 atoms): 911 to 5,855 s each on 16 vCPUs (AMD EPYC, Intel Xeon).", "search for low forms with the learned potential PET-MAD and D3(BJ), 2 runs (132 atoms): 2,909 to 4,368 s each on 32 vCPUs (AMD EPYC, Intel Xeon).", "rev-vdW-DF2 single point in our DFT code, with a search for lower electronic states, 4 runs (127 to 145 atoms): 92 to 159 s each on 16 vCPUs (AMD EPYC 9755).", "RPBE single point in our DFT code, with a search for lower electronic states, 4 runs (127 to 145 atoms): 79 to 117 s each on 16 vCPUs (AMD EPYC 9755).", "HSE06-D3(BJ) single point in our DFT code, with a search for lower electronic states, 4 runs (127 to 145 atoms): 18 to 21 s each on one H100.", "ωB97M-V single point in our DFT code, with a search for lower electronic states, 4 runs (127 to 145 atoms): 46 to 62 s each on one H100.", "search for a molecule's low forms with the learned potential OrbMol-v2, 3 runs (5 to 18 atoms): 13 to 37 s each on 8 vCPUs (AMD EPYC, Intel Xeon).", "r²SCAN+rVV10 relaxation of a molecule in our DFT code, with the learned potential OrbMol-v2 choosing the steps, 3 runs (5 to 18 atoms): 16 to 51 s each on 16 vCPUs (AMD EPYC, Intel Xeon).", "r²SCAN+rVV10 single point of a molecule in our DFT code, with a search for lower electronic states, 2 runs (5 to 13 atoms): 41 to 44 s each on 8 vCPUs (AMD EPYC).", "rev-vdW-DF2 single point of a molecule in our DFT code, with a search for lower electronic states, 2 runs (5 to 13 atoms): 20 to 26 s each on 8 vCPUs (AMD EPYC).", "RPBE single point of a molecule in our DFT code, with a search for lower electronic states, 2 runs (5 to 13 atoms): 12 to 13 s each on 8 vCPUs (AMD EPYC).", "HSE06-D3(BJ) single point of a molecule in our DFT code, with a search for lower electronic states (13 atoms): 38 s on 8 vCPUs (AMD EPYC).", "a run of our DFT code that needed more memory (13 atoms): 41 s on 8 vCPUs (AMD EPYC).", "ωB97M-V single point of a molecule in our DFT code, with a search for lower electronic states, 2 runs (5 to 13 atoms): 14 to 18 s each on one H200.", "r²SCAN+rVV10 single point of a molecule in our DFT code, with a search for lower electronic states (18 atoms): 126 s on 16 vCPUs (Intel Xeon).", "rev-vdW-DF2 single point of a molecule in our DFT code, with a search for lower electronic states (18 atoms): 64 s on 16 vCPUs (Intel Xeon).", "RPBE single point of a molecule in our DFT code, with a search for lower electronic states (18 atoms): 58 s on 16 vCPUs (Intel Xeon).", "HSE06-D3(BJ) single point of a molecule in our DFT code, with a search for lower electronic states (18 atoms): 50 s on 16 vCPUs (AMD EPYC).", "ωB97M-V single point of a molecule in our DFT code, with a search for lower electronic states (18 atoms): 144 s on 16 vCPUs (AMD EPYC).", "HSE06-D3(BJ) single point of a molecule in our DFT code, with a search for lower electronic states (5 atoms): 12 s on one H200."]}